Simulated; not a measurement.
{"formula": "GaAs", "space_group": "P6_3mc", "property": "point defect", "of": {"defect": "Ga vacancy"}, "method": {"name": "r²SCAN supercell at one k-point, searched from several starting structures in PBEsol, corrected for its size, and set against HSE06's band edges", "program": "VASP 6.6.1, with our DFT code for the band edges and the permittivity, and pydefect 0.10.1 for the correction", "known_error": "This sort of defect wasn't checked systematically, but donors' levels deeper than 0.1 eV were 0.4 eV from measured ones on average, and anion vacancies' 0.6 eV; formation energies were 0.5 eV off for Schottky and Frenkel pairs, nearly all in halides, and a like calculation of neutral oxygen vacancies was 0.8 eV off."}, "notes": ["Charges from +1 to −3 were calculated, in a supercell of 48 atoms whose images lie 10.4 Å apart. There, at one mean-value k-point, away from Γ, VASP relaxed 25 defect structures with PBEsol, and then, with r²SCAN, the best at each charge that the defect held. A relaxation stops, often at its first step in the second functional, once it is predicted to gain under 4 meV more in the first or 8 meV in the second, and that gain is counted. One that runs out of steps may have up to 50 meV left. The size correction (after Kumagai and Oba) uses a static permittivity of 12.7 to 13.4 by axis.", "At a charge of −1 or above, the vacancy's holes can bond the anions around it in many ways. So further starting structures brought those anions together, or moved one towards the empty site. The most promising new structures, if any, were also relaxed in r²SCAN, and count where it finds them clearly lower. A still lower one isn't ruled out."], "caution": "Some of these results are doubtful; see the notes after them.", "values": {"host_band_gap_eV": 1.34, "stable_charges": [1, -2, -3], "further_charges_may_be_stable": true, "transition_levels": [{"charges": "+1/-2", "above_valence_band_eV": null, "below_conduction_band_eV": null}, {"charges": "-2/-3", "above_valence_band_eV": 0.64, "below_conduction_band_eV": 0.71}], "formation_energy_with_fermi_level_at_valence_band_top_eV": {"+1": 2.65, "0": 3.27, "-1": 3.28, "-2": 3.54, "-3": 4.17}, "formation_energy_with_fermi_level_in_mid_gap_eV": 2.16, "growth_for_these_energies": {"favours_the_defect": "most", "chemical_potentials_from_elements_at_0_K_eV": {"Ga": -0.89}, "in_equilibrium_with": ["elemental As"]}, "opposite_growth": {"chemical_potentials_from_elements_at_0_K_eV": {"Ga": 0.0}, "in_equilibrium_with": ["elemental Ga"], "adds_to_formation_energy_eV": 0.89}, "unpaired_electrons": {"+1": 0, "-2": 1, "-3": 0}}, "structure": {"cell": {"a": 3.994, "c": 6.587}, "sites": [["Ga", "2b", "1/3", "2/3", 0], ["As", "2b", "1/3", "2/3", 0.3739]], "relaxed_in": "r²SCAN", "starting_structure": "a calculated one from the Open Quantum Materials Database"}, "ground_state": {"method": "r²SCAN", "program": "our DFT code", "energy_above_hull_meV_per_atom": 11, "magnetic_order": "none"}, "notes_on_the_results": {"notes": ["Aligned by the mean electrostatic potential, HSE06's valence-band top lies 0.15 eV below r²SCAN's, and its conduction-band bottom 0.25 eV above r²SCAN's, whose gap is 0.94 eV with the supercell's settings. Unless it is said below, a deep level stays put while those edges move, so its depth changes by that edge's shift.", "At a charge of −2 the hole has a wide orbital made of the band's own states, so that hole's energy is counted from the valence-band top, and moves with it from r²SCAN to HSE06. It isn't clear whether one of its orbitals shifts with a band edge from r²SCAN to HSE06, which leaves its donor level and its acceptor level unsettled.", "At a charge of −3, its 4 nearest As (at first 2.45 Å away) move about 0.25 Å inwards. At a charge of −2, with one unpaired electron and 35% of the atoms' spin on one As, its 4 nearest As (at first 2.45 Å away) move about 0.2 Å inwards. At a charge of +1, one As atom nearby moves 2.3 Å, into the empty site, and then has 3 As at 2.47 to 2.50 Å.", "The following capture's numbers are only for information, and aren't settled, since a carrier has a wide orbital, which so small a cell confines. At a charge of −2 the defect can capture an electron from the conduction-band bottom, which frees 0.71 eV. The atoms then move, by 2.0 amu^½ Å in mass-weighted distance, and give 0.13 eV to phonons, so the emission peaks at 0.58 eV. By the forces that set off that motion, the phonons' mean energy is 20 meV, and so the Huang–Rhys factor is 6.7. That makes the band 0.12 eV wide at half its height in the cold, and 0.20 eV at 300 K. The two states' parabolas cross 0.62 eV up, which is the classical barrier to capture without light. Any error in HSE06's gap passes into these energies.", "These numbers aren't settled, and are only for information. Counted from the valence-band top, the runs put the level (+1/−2) at 0.29 eV.", "The size correction reaches 1.7 eV, so the energy at a charge of −3 is less sure. At a charge of +1 it has in effect become As on Ga's site beside a vacancy of As. No barrier to that change was calculated, so a plain vacancy may persist, with other levels. Only the nearest neighbours are listed, so longer bonds may be left out.", "The remaining notes are on the crystal's structure and ground state.", "The crystal lies 11 meV per atom above another structure of this formula, a measured one (COD 9008845) in space group F-43m.", "At its size, the gap in r²SCAN is typically 20 to 40% too narrow, by our tests, and can be under half the real one."]}, "run_times": {"this_property": ["Our DFT code, r²SCAN single point (4 atoms, 144 k-points): 5 s on 4 vCPUs (AMD EPYC).", "Our DFT code, HSE06 single point with band energies (4 atoms, 196 k-points, bands at 1 k-point): 20 s on 16 vCPUs (AMD EPYC).", "Our DFT code, r²SCAN single point with band energies (4 atoms, 320 k-points, bands at 4 k-points): 7 s on 4 vCPUs (AMD EPYC).", "Our DFT code, r²SCAN DFPT Γ-point phonons, permittivity and Born charges with their ground state (4 atoms, 320 k-points, 1,152-point k-mesh for the density and further k-points of its own for the field's response): 88 s on 4 vCPUs (AMD EPYC).", "pydefect, finite-size charge corrections, 29 runs: 2 to 4 s each on 4 vCPUs, summing to 77 s.", "Its runs, timed or not, include those on the perfect crystal, and any on an element, but not those behind its hull of competing phases."]}}